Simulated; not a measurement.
{"formula": "Y3RhIr2", "space_group": "P4/mmm", "property": "relaxed structure and formation energy", "method": {"name": "r²SCAN", "program": "our DFT code", "known_error": "On alloys and other crystals with few anions or none in our tests, it missed measured formation enthalpies by 0.05 eV per atom and volumes by 1.5% on average. Its competing phases and elements may have used any of our builds. Put on one zero, their energies agreed within 0.13 meV per atom in nine of ten, but about one magnetic run in fifty ended in another state."}, "notes": ["A learned potential took the relaxation's first steps, and DFT finished it. No distortion of lower symmetry was looked for, except any that an order of spins or orbitals brings, so the crystal may be unstable against one.", "The values with spin–orbit coupling rest on a further run, with no atom moved and the spins started along c. All the others leave it out. In our tests on six compounds, our DFT code and VASP differed by 0.01 eV per atom on average in the coupling's effect on the formation energy.", "The hull is built from a list of measured and predicted phases of these elements, in the same method. Most of those were relaxed by a learned potential and then loosely by DFT, which in a few left the potential's cell as it was.", "In our tests the cohesive energies of 22 transition metals missed by 0.4 eV per atom on average, and a compound carries its elements' errors in proportion.", "The states at the Fermi level are averaged over about 0.1 eV.", "A label such as Y1 counts that element's sites, in the structure's order.", "The formation energy is relative to hcp Y (ferromagnetic in r²SCAN, unlike the real metal; the moments lower that metal by about 40 meV per Y atom), fcc Rh and fcc Ir."], "caution": "Some of these results are doubtful; see the notes after them.", "values": {"formation_energy_eV_per_atom": -0.871, "energy_above_hull_meV_per_atom": 11, "cohesive_energy_eV_per_atom": 6.21, "band_gap_eV": 0.0, "states_at_fermi_level_per_eV_per_atom": 0.3, "unenhanced_sommerfeld_coefficient_mJ_per_K2_per_mol_of_atoms": 0.71, "density_g_per_cm3": 10.46, "volume_Å3_per_atom": 19.94, "magnetic_order": "ferromagnetic", "kind_of_order_is_decided_in_this_method": false, "net_moment_μB_per_formula_unit": 0.3, "formation_energy_with_spin_orbit_eV_per_atom": -0.852, "band_gap_with_spin_orbit_eV": 0.0, "states_at_fermi_level_with_spin_orbit_per_eV_per_atom": 0.28, "dimensions_of_bonding": 3, "is_polar": false, "nearest_neighbours_Å": {"Y–Ir": 2.95, "Y–Rh": 2.96}, "neighbours": {"Y1": "8 Ir at 2.97 Å and 6 Y (2 at 3.40 and 4 at 3.42 Å)", "Y2": "4 Ir at 2.95 Å, 4 Rh at 2.96 Å and 6 Y (1 at 3.40 and 5 at 3.42 Å)", "Rh": "8 Y at 2.96 Å, 2 Ir at 3.39 Å and 4 Rh at 3.42 Å", "Ir": "8 Y (4 at 2.95 and 4 at 2.97 Å), 1 Rh at 3.39 Å and 5 Ir (4 at 3.42 and 1 at 3.44 Å)"}, "lowest_mixture_of_other_formulas": [{"formula": "Y2RhIr", "space_group": "Fm-3m", "share_of_atoms": 0.667, "formation_energy_eV_per_atom": -0.891, "structure_is_from": "the Materials Project"}, {"formula": "Y4Ir3", "space_group": "R-3m", "share_of_atoms": 0.233, "formation_energy_eV_per_atom": -0.859, "structure_is_from": "Alexandria"}, {"formula": "YIr2", "space_group": "Fd-3m", "share_of_atoms": 0.1, "formation_energy_eV_per_atom": -0.872, "structure_is_from": "the Materials Project"}], "energy_above_that_mixture_meV_per_atom": 11}, "structure": {"cell": {"a": 3.423, "c": 10.211}, "sites": [["Y", "1a", 0, 0, 0], ["Y", "2g", 0, 0, 0.3326], ["Rh", "1d", 0.5, 0.5, 0.5], ["Ir", "2h", 0.5, 0.5, 0.1683]], "relaxed_in": "r²SCAN", "before_relaxation": {"source": "a calculated one from the Alexandria database", "space_group": "P4/mmm", "cell": {"a": 3.442, "c": 10.301}, "sites": [["Y", "1a", 0, 0, 0], ["Y", "2g", 0, 0, 0.3318], ["Rh", "1d", 0.5, 0.5, 0.5], ["Ir", "2h", 0.5, 0.5, 0.1679]]}}, "notes_on_the_results": {"notes": ["Another structure of this formula, one from Alexandria in space group Cmmm, lies 2 meV per atom below the crystal, which counts as a tie, and has nearly the same volume.", "The magnetic order is undecided, since the lowest states are too close to rank with confidence. DFT often gives a metal weak moments that the real one lacks, so this one's may not be real.", "Its electrons could fill whole bands, but these overlap the next by at least 0.70 eV."]}, "run_times": {"relaxation_and_ground_state": ["The learned potential PET-MAD, first guess at the structure, which DFT may not use (6 atoms): 10 s on 4 vCPUs (Intel Xeon).", "Our DFT code, r²SCAN single point, 17 runs: from 8 s (6 atoms, 100 k-points, spin-polarised) to 44 s (12 atoms, 128 k-points, spin-polarised, light settings) on 4 vCPUs, summing to 6.5 min.", "Our DFT code, r²SCAN single point (12 atoms, 400 k-points, spin-polarised): 11 s on 16 vCPUs (AMD EPYC).", "Our DFT code, r²SCAN relaxation, 7 runs: from 7 s (6 atoms, 800 k-points, 8 steps) to 62 s (12 atoms, 162 k-points, spin-polarised, 9 steps) on 16 vCPUs, summing to 3.6 min.", "Our DFT code, r²SCAN relaxation (6 atoms, 324 k-points, 10 steps): 19 s on 4 vCPUs (AMD EPYC).", "Our DFT code, r²SCAN single point with band energies, 2 runs (6 atoms, 800 k-points, spin-polarised): 13 s (bands at 196 k-points) and 20 s (bands at 547 k-points) on 16 vCPUs (AMD EPYC).", "Our DFT code, r²SCAN single point with band energies (6 atoms, 800 k-points, bands at 43 k-points, spin-polarised): 28 s on 4 vCPUs (AMD EPYC).", "Our DFT code, r²SCAN single point with density of states (6 atoms, 144 k-points, 1,152-point k-mesh for the density of states, spin-polarised): 22 s on 4 vCPUs (AMD EPYC).", "Our DFT code, r²SCAN+SOC single point with density of states (6 atoms, 144 k-points, 1,152-point k-mesh for the density of states): 12 s on 16 vCPUs (AMD EPYC).", "Together these used 1.7 vCPU-hours."]}}